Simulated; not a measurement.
{"material": "amorphous Co₆₉Fe₁₇Ta₁₄", "nominal_atomic_percent": {"Co": 69.0, "Fe": 17.0, "Ta": 14.0}, "how_its_cells_were_made": "The learned potential PET-OMat-S 1.0 cooled 4 melts of about 100 atoms (starting temperature 1900 to 2300 K) at 15 to 160 K/ps, with its pressure corrected to DFT's, to 45% of their starting temperature, and then to 300 K in a few ps. VASP, in r²SCAN at one k-point, with collinear spin from a ferromagnetic start, then relaxed each glass's atoms and volume at 0 K. So fast a quench leaves more disorder than a real glass has, and the composition may really crystallise or unmix.", "cell": "Number 4 of 4. One cell's values scatter about the glass's.", "atoms_in_the_cell": {"Co": 70, "Fe": 17, "Ta": 14}, "structure": {"method": "A learned potential's quench, relaxed in r²SCAN by VASP.", "cubic_cell_side_angstrom": 10.672, "positions_angstrom": {"Co": [[3.72, 6.98, 0.37], [6.68, 2.48, 7.84], [8.91, 0.96, 3.67], [0.78, 6.04, 9.11], [9.68, 10.6, 8.03], [5.97, 5.62, 10.22], [7.87, 6.4, 0.8], [8.19, 8.67, 7.7], [9.25, 9.29, 3.68], [7.62, 3.48, 10.29], [10.09, 8.03, 9.08], [10.26, 8.39, 6.52], [4.07, 9.19, 10.33], [2.04, 2.3, 5.81], [2.35, 10.52, 9.7], [0.7, 4.25, 5.73], [2.57, 1.12, 7.73], [4.43, 9.25, 4.91], [7.46, 4.72, 8.07], [7.48, 5.84, 3.26], [5.99, 7.97, 0.23], [2.17, 8.58, 5.92], [8.9, 4.41, 1.47], [5.9, 7.42, 4.37], [9.51, 1.4, 10.59], [0.06, 10.05, 10.29], [5.33, 3.58, 9.28], [6.14, 8.97, 6.51], [4.36, 0.43, 3.35], [7.78, 2.09, 1.64], [10.44, 6.21, 0.63], [2.13, 3.25, 1.48], [5.33, 4.86, 7.08], [1.23, 9.82, 7.71], [2.43, 3.72, 4.0], [7.5, 7.14, 9.22], [9.48, 6.73, 2.75], [10.59, 2.49, 4.48], [4.17, 4.44, 0.52], [6.17, 9.44, 9.02], [7.41, 0.26, 7.8], [4.2, 2.41, 4.88], [1.94, 5.35, 0.33], [8.67, 10.57, 1.54], [0.01, 2.12, 6.93], [6.44, 3.19, 5.71], [1.43, 7.93, 10.49], [8.9, 3.82, 6.23], [1.23, 1.22, 0.69], [4.62, 8.87, 2.24], [7.35, 1.03, 9.97], [6.65, 6.84, 7.05], [0.26, 10.36, 2.42], [2.91, 2.64, 9.89], [5.36, 6.4, 2.0], [2.04, 5.99, 4.62], [2.94, 0.21, 5.59], [7.32, 5.38, 5.51], [10.27, 2.33, 2.09], [3.64, 0.9, 0.97], [9.84, 5.84, 5.14], [9.05, 6.43, 7.33], [0.64, 1.42, 9.04], [3.95, 9.62, 7.56], [6.44, 4.27, 1.81], [6.25, 2.03, 3.47], [2.35, 9.54, 3.65], [8.41, 9.98, 5.79], [8.23, 9.23, 10.28], [10.26, 4.53, 7.86]], "Fe": [[1.69, 3.57, 8.04], [1.19, 6.41, 6.84], [5.54, 2.4, 0.6], [8.95, 2.49, 8.52], [3.1, 4.58, 6.2], [10.0, 8.45, 1.22], [5.02, 7.41, 8.74], [8.18, 7.68, 5.08], [1.59, 7.16, 2.04], [9.01, 5.37, 9.69], [4.12, 2.8, 7.35], [3.55, 7.4, 3.66], [8.4, 1.6, 5.94], [2.24, 9.61, 1.33], [4.23, 2.89, 2.52], [3.17, 5.32, 2.43], [2.52, 7.92, 8.47]], "Ta": [[3.41, 5.31, 8.82], [4.78, 0.88, 9.16], [2.0, 1.39, 3.24], [8.31, 3.52, 3.77], [5.5, 0.74, 6.14], [0.48, 7.88, 4.19], [0.14, 3.57, 10.47], [7.38, 8.25, 2.28], [6.06, 10.57, 1.06], [0.25, 0.02, 5.37], [6.71, 10.17, 3.98], [4.08, 7.05, 6.31], [5.08, 4.87, 4.25], [0.43, 4.72, 2.84]]}}, "density": {"method": "The volume that VASP's r²SCAN gave after the learned potential's quench.", "known_error": "Against 31 measured amorphous metals it was 3% high on average, and its root-mean-square error in a change was 9%.", "g_per_cm3": 10.4}}